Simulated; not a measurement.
{"formula": "Ba3Y4O9", "space_group": "R32", "property": "electric field gradients and quadrupole couplings", "method": {"name": "r²SCAN", "program": "dft", "known_error": "In our tests on 74 crystals, 83 quadrupole couplings of various elements lay typically 10% from the measured ones, and within 25% four times in five, though small ones can be far off."}, "notes": ["The gradients are for atoms at rest. Vzz is the tensor's principal value of largest size. A coupling is the size of eQVzz/h, for the isotope's tabulated quadrupole moment Q (Stone, IAEA, INDC(NDS)-0833, 2021). A site's number counts its element's sites in the structure's order.", "The remaining notes are on the crystal's structure and ground state.", "The gap in r²SCAN is typically 20 to 30% too narrow, by our tests."], "values": {"sites": {"Ba1": {"Vzz_1e21_V_per_m2": 16.1, "asymmetry": 0.0, "isotope": "137Ba", "quadrupole_coupling_size_MHz": 92.1, "highest_NQR_line_MHz": 46.0}, "Ba2": {"Vzz_1e21_V_per_m2": 12.2, "asymmetry": 0.0, "isotope": "137Ba", "quadrupole_coupling_size_MHz": 69.6, "highest_NQR_line_MHz": 34.8}, "Y1": {"Vzz_1e21_V_per_m2": -5.72, "asymmetry": 0.0}, "Y2": {"Vzz_1e21_V_per_m2": -4.89, "asymmetry": 0.0}, "O1": {"Vzz_1e21_V_per_m2": -2.48, "asymmetry": 0.13, "Vzz_axis": "towards a neighbouring Y", "isotope": "17O", "quadrupole_coupling_size_MHz": 1.54, "highest_NQR_line_MHz": 0.459}, "O2": {"Vzz_1e21_V_per_m2": -2.2, "asymmetry": 0.08, "Vzz_axis": "towards a neighbouring Y", "isotope": "17O", "quadrupole_coupling_size_MHz": 1.36, "highest_NQR_line_MHz": 0.407}}}, "structure": {"cell": {"a": 6.096, "c": 25.438}, "sites": [["Ba", "3a", 0, 0, 0], ["Ba", "6c", 0, 0, 0.4169], ["Y", "6c", 0, 0, 0.1565], ["Y", "6c", 0, 0, 0.2819], ["O", "9d", 0.4357, 0, 0], ["O", "18f", 0.0138, 0.5694, 0.4437]], "relaxed_in": "r²SCAN", "starting_structure": "a calculated one from the Materials Project"}, "ground_state": {"method": "r²SCAN", "program": "dft", "energy_above_hull_meV_per_atom": 24, "magnetic_order": "none"}, "notes_on_the_results": {"notes": ["By Löwdin's projections, O1's p orbital along the axis of Vzz holds 1.69 electrons, and the two across it 1.66 each on average; O2's p orbital along the axis of Vzz holds 1.68 electrons, and the two across it 1.67 each on average. These counts move charge from anions to cations, so they compare only between sites with like neighbours, and to about 0.03 electron. So small an imbalance says little about the gradient.", "The remaining notes are on the crystal's structure and ground state.", "The crystal's relaxation began in space group R3 with 16 atoms in the primitive cell, and ended within 0.03 Å of the higher symmetry of space group R32."]}, "run_times": {"this_property": ["r²SCAN single point with electric field gradients (16 atoms, 196 k-points): 13 s on 16 vCPUs (Intel Xeon).", "r²SCAN single point (16 atoms, 196 k-points): 6 s on 16 vCPUs (AMD EPYC).", "Together these used 5.1 vCPU-minutes."]}}